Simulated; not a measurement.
{"formula": "TiN", "space_group": "Fm-3m", "property": "the elastic constants, and the bulk, shear and Young's moduli", "method": {"name": "small strains, starting from the crystal as relaxed in r²SCAN", "program": "our DFT code", "run_in": "r²SCAN", "as_run": ["Our DFT code strained the relaxed crystal, in r²SCAN."], "in_general": "The cell is strained slightly along each independent direction, its atoms are relaxed, and the elastic constants are read from the stresses, in the ground state's own method and magnetic order. The moduli are Hill's means for a dense polycrystal at 0 K. They say how a perfect crystal gives at first, and nothing of when it yields or breaks. Our DFT code, VASP or ABINIT gives the forces and stresses, and our own scripts fit the constants to them. Outside our DFT code they also relax the atoms, and they correct VASP's stress for its cutoff."}, "notes": ["Our DFT code strained the relaxed crystal, in r²SCAN."], "values": {"bulk_modulus_in_GPa": 298, "shear_modulus_in_GPa": 202, "Young's_modulus_in_GPa": 495}, "structure": {"cell": {"a": 4.232}, "sites": [["Ti", "4a", 0, 0, 0], ["N", "4b", 0.5, 0.5, 0.5]], "relaxed_in": "r²SCAN", "starting_structure": "a measured one from the Crystallography Open Database"}, "notes_on_the_results": {"notes": ["Elastic constants in GPa (atoms relaxed under strains of about 2%): C₁₁ = 621, C₁₂ = 136, C₄₄ = 179.", "A polycrystal, by Hill's mean: bulk modulus 298 GPa, shear modulus 202 GPa, Young's modulus 495 GPa, Poisson's ratio 0.22."]}, "run_times": {"this_calculation": ["Our DFT code, r²SCAN relaxation in a fixed cell for the elastic constants, 2 runs (2 atoms, 27×27×27 k-mesh, 1 step): 8 to 20 s each on 16 vCPUs (Intel Xeon)."]}}